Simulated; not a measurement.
{"formula": "Zr5Sn3B", "space_group": "P6_3/mcm", "property": "surface energy and work function", "of": {"face": "(1 0 -1 0)", "termination": "Sn, with Zr at 0.48 Å beneath it as cut"}, "method": {"name": "r²SCAN on a slab", "program": "dft", "known_error": "In our r²SCAN tests, work functions were 0.2 eV too low on average and up to 0.7 (37 faces of 16 crystals), and five elements' mean surface energies within 21% of measurement; compounds' are untested."}, "notes": ["The surface stress is rough: in our test on one face of a metal, it went from 0.8 to 1.9 N/m with the mesh and the thickness.", "The cut breaks 24.1 Zr–Sn (2.99 to 3.18 Å), 16.0 Zr–Zr (3.68 Å) and 8.0 Sn–Sn (3.39 Å) bonds per nm², for the two new faces together.", "The slab is bare and stoichiometric. A learned potential (PET-OMat) chose its cut and starting positions, from which r²SCAN relaxed it. A reconstruction may have been missed, and no other thickness was tried.", "The values leave out spin–orbit coupling."], "values": {"surface_energy_J_per_m2": 1.41, "work_function_eV": 4.33, "tensile_surface_stress_averaged_over_directions_N_per_m": 2.7, "outer_atoms_move_out_from_slab_middle_A": {"Sn": 0.03}}, "structure": {"cell": {"a": 8.552, "c": 5.829}, "sites": [["Zr", "4d", "1/3", "2/3", 0], ["Zr", "6g", 0.2295, 0, 0.25], ["Sn", "6g", 0.6013, 0, 0.25], ["B", "2b", 0, 0, 0]], "relaxed_in": "r²SCAN", "starting_structure": "a calculated one from the Materials Project", "slab": {"atoms": 36, "thickness_A": 14.8, "surface_cell": {"a": 5.83, "b": 8.55, "gamma": 90.0}}}, "ground_state": {"method": "r²SCAN", "program": "dft", "energy_above_hull_meV_per_atom": 0, "magnetic_order": "none"}, "run_times": {"this_property": ["The learned potential PET-OMat, first guess at the structure, which DFT may not use (18 atoms): 8 s on 4 vCPUs (Intel Xeon).", "The learned potential PET-OMat, screening and relaxations of candidate slabs, 3 runs (at most 112 atoms): from 69 s (1 face) to 2.7 min (12 faces) on 16 vCPUs, summing to 5.2 min.", "r²SCAN relaxation in a fixed cell (36 atoms, 35 k-points, cell with vacuum, 4 steps): 26 s on 16 vCPUs (AMD EPYC).", "r²SCAN single point, 3 runs: from 66 s (18 atoms, 640 k-points) to 2.8 min (18 atoms, 630 k-points) on 4 vCPUs, summing to 5.3 min.", "r²SCAN single point (36 atoms, 336 k-points): 3.3 min on 16 vCPUs (AMD EPYC).", "r²SCAN relaxation in a fixed cell, 4 runs (cell with vacuum): from 28 s (36 atoms, 25 k-points, 5 steps) to 2.2 min (72 atoms, 15 k-points, 6 steps) on 16 vCPUs (AMD EPYC), summing to 4.2 min.", "r²SCAN single point, 5 runs: from 18 s (18 atoms, 588 k-points) to 2.6 min (72 atoms, 28 k-points, cell with vacuum) on 16 vCPUs, summing to 5.0 min.", "Together these used 5.2 vCPU-hours.", "These runs were for 5 cuts of its faces together."]}}